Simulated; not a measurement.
{"formula": "SrRu4Sb12", "space_group": "Im-3", "property": "surface energy and work function", "of": {"face": "(2 1 1)", "terminations": ["Sb, with Sb at 0.49 Å and SrRu2 at 0.59 Å beneath it as cut", "Sb, with Sb at 0.59 Å and Sb at 1.10 Å beneath it as cut"]}, "method": {"name": "r²SCAN on a slab", "program": "dft", "known_error": "In our r²SCAN tests, work functions were 0.2 eV too low on average and up to 0.7 (37 faces of 16 crystals), and five elements' mean surface energies within 21% of measurement; compounds' are untested."}, "notes": ["The surface stress is rough: in our test on one face of a metal, it went from 0.8 to 1.9 N/m with the mesh and the thickness.", "The cut parts a slightly buckled plane of atoms, and a face that ends in the whole plane can have very different values.", "The slab's two sides differ, so its energy and stress are their means, and any pair of numbers is in the order of the terminations.", "The slab is bare and stoichiometric. A learned potential (PET-OMat) chose its cut and starting positions, from which r²SCAN relaxed it, with its middle held. A reconstruction may have been missed, and no other thickness was tried.", "The values leave out spin–orbit coupling."], "values": {"mean_surface_energy_J_per_m2": 1.08, "work_function_eV": [4.19, 4.57], "mean_tensile_surface_stress_averaged_over_directions_N_per_m": 0.5, "outer_atoms_move_out_from_slab_middle_A": [{"Sb": -0.12}, {"Sb": -0.21}]}, "structure": {"cell": {"a": 9.355}, "sites": [["Sr", "2a", 0, 0, 0], ["Ru", "8c", 0.25, 0.25, 0.25], ["Sb", "24g", 0, 0.1586, 0.3433]], "relaxed_in": "r²SCAN", "starting_structure": "a calculated one from the Materials Project", "slab": {"atoms": 51, "thickness_A": 11.5, "surface_cell": {"a": 8.1, "b": 13.23, "gamma": 90.0}}}, "ground_state": {"method": "r²SCAN", "program": "dft", "energy_above_hull_meV_per_atom": 0, "magnetic_order": "none"}, "notes_on_the_results": {"notes": ["The cut breaks 7.5 Ru–Sb (2.64 Å), 5.6 Sr–Sb (3.54 Å) and 3.7 Sb–Sb (2.93 to 2.97 Å) bonds per nm², for the two new faces together.", "Another cut of this face gives 1.07 J/m², as the mean of its two sides."]}, "run_times": {"this_property": ["The learned potential PET-OMat, first guess at the structure, which DFT may not use (17 atoms): 7 s on 4 vCPUs (Intel Xeon).", "The learned potential PET-OMat, screening and relaxations of candidate slabs, 3 runs (at most 112 atoms): from 2.1 min (1 face) to 4.6 min (8 faces) on 16 vCPUs (AMD EPYC), summing to 8.9 min.", "r²SCAN relaxation in a fixed cell, 5 runs (cell with vacuum): from 72 s (34 atoms, 25 k-points, 6 steps) to 5.0 min (68 atoms, 15 k-points, 6 steps) on 16 vCPUs (AMD EPYC), summing to 14 min.", "r²SCAN single point, 9 runs: from 56 s (17 atoms, 490 k-points) to 4.5 min (68 atoms, 28 k-points, cell with vacuum) on 16 vCPUs (AMD EPYC), summing to 20 min.", "Together these used 12 vCPU-hours.", "These runs were for 5 cuts of its faces together."]}}